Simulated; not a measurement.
{"formula": "Li4ZnSe3", "space_group": "Cc", "property": "relaxed structure and formation energy", "method": {"name": "r²SCAN", "program": "dft", "known_error": "On compounds other than oxides and halides in our tests, it missed measured formation enthalpies by 0.06 eV per atom and volumes by 1.6% on average. Its competing phases and elements may have used any of our builds. Put on one zero, their energies agreed within 0.13 meV per atom in nine of ten, but about one magnetic run in fifty ended in another state."}, "notes": ["The hull is built from a list of measured and predicted phases of these elements, in the same method. Most of those were relaxed by a learned potential and then loosely by DFT, which in a few left the potential's cell as it was.", "A label such as Li1 counts that element's sites, in the structure's order.", "The formation energy is relative to bcc Li, hcp Zn and trigonal Se.", "Our list of phases has no other structure of this formula, so none was compared.", "The gap in r²SCAN is typically 20 to 30% too narrow, by our tests."], "caution": "Some of these results are doubtful; see the notes after them.", "values": {"formation_energy_eV_per_atom": -1.228, "energy_above_hull_meV_per_atom": 56, "cohesive_energy_eV_per_atom": 3.15, "band_gap_eV": 2.46, "gap_is_direct": true, "least_direct_gap_eV": 2.46, "density_g_per_cm3": 3.45, "volume_Å3_per_atom": 19.85, "magnetic_order": "none", "dimensions_of_bonding": 3, "is_polar": true, "nearest_neighbours_Å": {"Zn–Se": 2.39, "Li–Se": 2.49}, "neighbours": {"Li1 and Li3": "4 Se at 2.51 to 2.65 Å [LiSe₄ tetrahedron, angles 99 to 122°]", "Li2": "4 Se at 2.49 to 2.67 Å, 4 Li at 2.92 to 3.04 Å and 1 Zn at 3.03 Å [LiSe₄ tetrahedron, angles 99 to 119°]", "Li4": "4 Se at 2.50 to 2.68 Å, 2 Li at 2.92 and 3.00 Å and 1 Zn at 2.95 Å [LiSe₄ tetrahedron, angles 102 to 121°]", "Zn": "4 Se (3 at 2.39 to 2.44 and 1 at 2.88 Å) and 2 Li at 2.95 and 3.03 Å [ZnSe₄ tetrahedron, uneven bonds, angles 95 to 123°]", "Se1": "1 Zn at 2.44 Å and 6 Li at 2.56 to 2.68 Å", "Se2": "1 Zn at 2.39 Å and 5 Li at 2.49 to 2.59 Å", "Se3": "2 Zn at 2.43 and 2.88 Å and 5 Li at 2.55 to 2.67 Å"}, "lowest_mixture_of_other_formulas": [{"formula": "Li2Se", "space_group": "Fm-3m", "share_of_atoms": 0.75, "formation_energy_eV_per_atom": -1.429, "structure_is_from": "the Materials Project"}, {"formula": "ZnSe", "space_group": "F-43m", "share_of_atoms": 0.25, "formation_energy_eV_per_atom": -0.851, "structure_is_from": "the Materials Project"}], "energy_above_that_mixture_meV_per_atom": 56}, "structure": {"cell": {"a": 13.261, "b": 6.011, "c": 8.387, "beta": 108.17}, "sites": [["Li", "4a", 0, 0.2528, 0], ["Li", "4a", 0.0007, 0.2495, 0.5409], ["Li", "4a", 0.1584, 0.2339, 0.3506], ["Li", "4a", 0.3159, 0.2488, 0.1604], ["Zn", "4a", 0.3166, 0.235, 0.7188], ["Se", "4a", -0.0181, 0.5298, 0.7612], ["Se", "4a", 0.1618, 0.0111, 0.6053], ["Se", "4a", 0.3317, 0.4825, 0.4328]], "relaxed_in": "r²SCAN", "before_relaxation": {"source": "a guess, made by putting other elements into a known structure and scaling its cell", "space_group": "Cc", "cell": {"a": 13.336, "b": 6.361, "c": 8.413, "beta": 110.23}, "sites": [["Li", "4a", 0, 0.1422, 0], ["Li", "4a", 0.1186, 0.3472, 0.7243], ["Li", "4a", 0.1781, 0.2135, 0.4108], ["Li", "4a", 0.2532, 0.3504, 0.1139], ["Zn", "4a", 0.3727, 0.1196, 0.8209], ["Se", "4a", 0.0662, 0.4834, 0.9478], ["Se", "4a", 0.1696, 0.0049, 0.658], ["Se", "4a", 0.3179, 0.4719, 0.4065]]}}, "notes_on_the_results": {"notes": ["DFT reaches this structure both by itself and after a learned potential has taken the relaxation's first steps. No distortion of lower symmetry was looked for, except any that an order of spins or orbitals brings, so the crystal may be unstable against one.", "The crystal's relaxation moved far from the starting structure.", "Through their 4 Se, Li1 and Li2 each share edges with 4 Li and 1 Zn, and corners with 10 Li (Li–Se–Li 97 to 176°) and 3 Zn. Through its 4 Se, Li3 shares edges with 3 Li and 1 Zn, and corners with 11 Li (Li–Se–Li 104 to 176°) and 3 Zn. Through its 4 Se, Li4 shares edges with 3 Li and 2 Zn, and corners with 11 Li (Li–Se–Li 103 to 176°) and 2 Zn. Through its 4 Se, Zn shares edges with 5 Li, and corners with 11 Li and 2 Zn (Zn–Se–Zn 164°).", "No moments survive from a start with parallel spins.", "The band gap is direct, at Γ."]}, "run_times": {"relaxation_and_ground_state": ["The learned potential PET-MAD, first guess at the structure, which DFT may not use (16 atoms): 9 s on 4 vCPUs (AMD EPYC).", "r²SCAN single point, 2 runs (16 atoms, 30 k-points, spin-polarised): 32 to 34 s each on 4 vCPUs (Intel Xeon).", "r²SCAN single point (16 atoms, 135 k-points): 6 s on 16 vCPUs (AMD EPYC).", "r²SCAN relaxation, 3 runs (16 atoms): from 4 s (36 k-points, 2 steps) to 11 s (30 k-points, 13 steps) on 16 vCPUs (AMD EPYC), summing to 25 s.", "r²SCAN single point with band energies (16 atoms, 36 k-points, bands at 86 k-points): 16 s on 16 vCPUs (Intel Xeon).", "r²SCAN single point with band energies (16 atoms, 36 k-points, bands at 15 k-points): 23 s on 4 vCPUs (Intel Xeon).", "Together these used 19 vCPU-minutes."]}}